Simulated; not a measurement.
{"film": "amorphous InGaZnO₄", "defect": "one added H", "series": "Added H atoms in amorphous InGaZnO₄, from site to site", "method": "Plane-wave PAW DFT in our DFT code, at the one k-point (¼, ¼, ¼) and at the film's own fixed lattice. r²SCAN found the structures, with the middle of a smooth cutoff at 330 eV in the searches and then at 540 eV. HSE06, DD-PBE0 and HISS are single points at those structures, at 510 eV. DD-PBE0 has 1/ε∞ = 0.276 of exact exchange, by the film's calculated ε∞, and HISS is a double range-separated hybrid. An even number of electrons was relaxed without spin, and then tested for a lower magnetic state in r²SCAN, but in the hybrids only at saddles with a narrow gap. \"HSE06, relaxed\" is no single point, but has each structure converged again in HSE06. At each charge DFT relaxed starting structures about the site, and for a full shell that stayed there a learned potential proposed more. The lowest form at the site was taken, which needn't be the lowest in the cell. Where hops were searched, it then settled, step by step, into any lower minimum that it reaches with its electrons kept, either over less than 0.2 eV or, if that minimum is no hop away, by a way no higher than its lowest hop. Values are for the settled form unless they say otherwise. H was searched throughout one sphere, of radius 3.5 Å about an O, so its forms lie at different places. At +1 it's a hydroxyl. At −1 it was searched as H⁻ on metal, and separately as a hydroxyl beside two electrons that metals trap within 4.2 Å of the H, and a level takes the lower of those in each method unless it says otherwise. That second search mostly began by drawing two metals together as the O between them made way. It had no learned potential, hops or settling, so how fast its form arises is unknown, and charge 0 wasn't started from it. A formation energy has the Fermi level at the conduction edge, counts O from ½O₂ and H from ½H₂ at rest, and has Kumagai and Oba's correction for a charge's images. A level (q/q′) is the Fermi level at which those charges tie. Levels are counted from the same method's conduction edge in the perfect cell, with its atoms at rest, so a negative one is in the gap and a positive one in the band. That edge is at Γ, from a 2×2×2 mesh. Electrons that spread over more than a quarter of the atoms are the band's, and give no value. Atoms' shares and charges, lengths and harmonic wavenumbers are r²SCAN's. A free energy adds the ideal gas and three modes for each atom that comes or goes, and no other change in the film's vibrations or edges. To see whether the glass itself had relaxed, each full shell's form was undone, with any missing O put back in the best of up to 25 holes. A form one hop away wasn't, and may include such a gain. It's the end of one of the lowest few hops, and others may end lower. In, Ga and Zn count as bonded to O within 2.65, 2.35 and 2.5 Å, and to H within 2.45, 2.2 and 2.25. A bond to O is broken or made if it passes that by 0.15 Å on both sides. Coordinates are in Å from the O, the vacant site, the H or the middle of two H.", "film's_making": "The film is modelled by 8 cubic, periodic and stoichiometric cells of 168 atoms, with no surface and no hydrogen of their own. A learned potential cooled each from a melt, at 10 K/ps from 1,900 to 700 K, at no pressure. r²SCAN relaxed the cells to zero pressure, though a cube keeps a shear stress of about 1 GPa, and aged them: it put a vacancy (neutral, and +2) or a proton at each O, or a hydride beside each metal atom, relaxed, undid that and relaxed again, and kept any form that was over 0.04 eV lower with no O–O or metal–metal bond. A wider search can still find lower ones. A sputtered or ALD film isn't made so, and its structure may differ.", "known_errors": "At 34 sites r²SCAN's search was repeated with twice the effort and another seed. Of their 60 forms, 49 kept their energy within 0.05 eV. Seven came out lower, by up to 0.4 eV (about 30% of r²SCAN's gap), and four higher, by up to 0.75. Forms in five compositions were relaxed again in cells eight times as large, in r²SCAN at the lower cutoff and with no new search. Some bare vacancies then gave their electrons to the band, and fell by 0.4 to 1.5 eV (30% of r²SCAN's gap or more), so the small cell can hold forms that a film wouldn't. They were all three neutral ones whose filled level lay within 0.3 eV of the conduction edge, three of 13 from there to 0.7, and seven of nine at +1 within 0.6, but none of 13 deeper forms. With electrons kept at the defect, 39 levels moved by 0.05 eV (root mean square; 4% of that gap), and 81 formation energies by 0.06, but 20 others, in which more than five atoms move over 0.5 Å, by 0.18 (15%). At the same structures, 16 r²SCAN levels differed in VASP by 0.04 eV, and 40 formation energies by 0.07 (root mean squares; 3 and 5% of the gap). From each method's conduction edge, 29 levels lay on average 0.57 eV higher in r²SCAN than in the RPA with G₀W₀'s edge, and 0.40 higher in HSE06 (19 and 14% of G₀W₀'s gap). DD-PBE0's and HISS's differed from the RPA's by 2 and 5% of it (root mean squares), though their gaps are 17% wider. Those tests were made before the hydroxyl was searched at −1. With about twice the starts its energy stayed within 0.05 eV at 17 of 24 sites, fell at six, by up to 0.3 eV (about 25% of r²SCAN's gap), and rose at one, by 0.4. A site then also starts from the whole cell's other minima, which lowered about one in eight, by a median of 0.3 eV and up to 1.2. Others may be missed by as much. In cells eight times as large, 20 forms with two electrons trapped beside one H were relaxed again too. Five of the nine whose filled level lay over r²SCAN's conduction edge or within 0.3 eV of it gave them to the band, but none of 11 deeper ones. With their electrons kept, their levels moved by 0.05 eV (root mean square; 3% of r²SCAN's gap). With the hydroxyl, 13 r²SCAN levels differed in VASP by 0.02 eV (2% of the gap), and 11 lay on average 0.57 eV over the RPA's, HSE06's 0.36 over, DD-PBE0's 0.04 under and HISS's 0.06 over (19, 12, 1 and 2% of G₀W₀'s gap). The correction for images puts its whole charge at the H, which by a model of two point charges lowers its level by about 0.02 eV.", "lab_check": "We found no measured thermodynamic level or formation energy of this defect in an amorphous film, so those and their trends with composition are unchecked. r²SCAN and HSE06 make H a shallow donor in crystalline ZnO, In₂O₃ and β-Ga₂O₃, as H or muonium is observed to be, while DD-PBE0 and HISS put its (+1/−1) level 0.3 eV under β-Ga₂O₃'s conduction edge. In dense amorphous InGaZnO₄ each method makes the lowest H⁺ stabler than the lowest H⁻ up to the conduction edge, in all eight cells, and in HSE06 no neutral atom was stable at any of 58 sites, as measured carriers and muons imply. A hydroxyl beside two trapped electrons, which was searched after that check, is stabler than the cell's lowest H⁺ at the edge in one of them in DD-PBE0 and HISS, and in none in r²SCAN or HSE06. With no bar set, H⁻'s filled level there (at the 50 or so sites where it stood out from the valence band) was on average 27% shallower in HSE06 than a measured state that grows with H but may be OH's, and 3 to 6% deeper in HISS and DD-PBE0. Five of hydrogen's harmonic wavenumbers in crystalline ZnO and In₂O₃ were 5.3% from measured ones in r²SCAN (root mean square, with the stretches' anharmonicity taken out), which just misses our bar of 5%. HSE06's gap of amorphous InGaZnO₄ is 21% under measured ones, and DD-PBE0's and HISS's are 8 to 9% over.", "cell": {"atoms": "In24 Ga24 Zn24 O96", "side_Å": 12.84, "film's_density_g/cm³": 5.84}, "site": "cell 5, site 89, an O that was chosen at random, apart from its cell's others", "cell's_gap_eV": {"r²SCAN": 1.36, "HSE06": 2.48, "DD-PBE0": 3.43, "HISS": 3.39, "HSE06, relaxed": 2.52}, "calculated_static_permittivity_in_the_correction": 13.1, "charges": [{"charge": "+1", "starting_structures": "47, of which 15 went to another place or bonding", "hydrogen_is": "a hydroxyl", "hydrogen": [{"nearest_O_Å": 0.987, "next_O_Å": 1.88, "between_those_O_Å": 2.86, "nearest_O's_metals": "Zn at 2.04 Å (4 O), Zn at 2.09 Å (5 O), In at 2.15 Å (6 O)", "Bader_charge_e": 0.61}], "from_the_chosen_site_Å": 1.01, "film's_change": {"furthest_move": "Zn by 1.58 Å", "move_over_0.5_Å": "6 Zn and 3 O", "bonds_broken": "7 Zn–O", "bonds_made": "1 In–O, 1 Ga–O and 4 Zn–O"}, "atoms_within_3.5_Å_xyz": "H 0.00 0.00 0.00; O -0.91 0.16 0.35; O 1.79 0.05 -0.58; Zn 1.84 1.09 1.13; Zn -1.26 2.16 0.10; Zn -1.06 -0.60 2.29; In -2.37 -1.28 -0.29; O 0.91 0.18 2.57; O 0.52 2.63 0.68; O -1.00 -1.15 -2.35; Zn 0.19 0.22 -2.90; O -1.08 -2.99 -0.39; Ga -0.02 -2.67 -1.86; In 2.85 -1.68 -0.17; O 1.19 2.04 -2.49", "H's_wavenumbers_cm⁻¹": [3291, 1059, 964], "formation_energy_eV": {"r²SCAN": -0.66, "HSE06": -0.43, "DD-PBE0": -0.01, "HISS": 0.06, "HSE06, relaxed": -0.39}, "of_which_the_images'_correction_in_r²SCAN_eV": 0.09}, {"charge": "0", "searched_without": "any start from the hydroxyl beside trapped electrons, which with one electron may be a form too, and the lowest", "starting_structures": "2, of which 2 gave electrons to the conduction band", "no_form": "r²SCAN found none here, and the hybrids weren't tried."}, {"charge": "−1", "searched_as": "H⁻ on metal", "starting_structures": "45, of which 8 went to another place or bonding and 5 gave electrons to the conduction band", "hydrogen_is": "H on metal", "hydrogen": [{"nearest_O_Å": 2.414, "its_metals": "Zn at 1.61 Å (4 O), Zn at 1.77 Å (4 O)", "Bader_charge_e": -0.45}], "from_the_chosen_site_Å": 1.32, "film's_change": {"furthest_move": "O by 1.25 Å", "move_over_0.5_Å": "1 O", "bonds_broken": "1 Zn–O", "bonds_made": "1 Zn–O"}, "atoms_within_3.5_Å_xyz": "H 0.00 0.00 0.00; Zn 1.38 -0.46 -0.69; Zn -0.16 1.00 1.44; O -1.01 2.17 -0.27; O 0.18 -0.83 2.29; O -2.38 -0.28 1.08; In -1.34 1.05 -2.11; O 0.54 0.30 -2.66; In -1.07 -2.15 1.31; O 0.60 -2.23 -1.49; O 1.67 1.62 2.06; O 2.69 1.15 -1.09; O 2.93 -0.90 0.69; Zn 2.10 -0.30 2.42; O -2.34 -0.87 -2.20; Ga -3.27 -0.80 -0.51", "H's_wavenumbers_cm⁻¹": [1702, 879, 704], "highest_filled_Kohn–Sham_level_with_over_8%_on_H,_where_near_or_over_the_valence_edge_eV": {"r²SCAN": -0.87, "HSE06": -1.85, "DD-PBE0": -2.78, "HISS": -2.66, "HSE06, relaxed": -1.98}, "formation_energy_eV": {"r²SCAN": 1.43, "HSE06": 1.24, "DD-PBE0": 0.82, "HISS": 0.81, "HSE06, relaxed": 1.2}, "of_which_the_images'_correction_in_r²SCAN_eV": 0.12, "to_add_for_a_free_energy_eV": {"for its H, against 0.05 bar of H₂": {"100 °C": 0.32, "250 °C": 0.44}}}, {"charge": "−1", "searched_as": "a hydroxyl beside two trapped electrons", "starting_structures": "96, of which 23 went to another place or bonding, 41 gave electrons to the conduction band and 4 trapped their charge elsewhere in the film", "hydrogen_is": "a hydroxyl", "hydrogen": [{"nearest_O_Å": 0.971, "next_O_Å": 1.97, "between_those_O_Å": 2.92, "nearest_O's_metals": "Zn at 2.07 Å (5 O), In at 2.30 Å (5 O)", "Bader_charge_e": 0.55}], "trapped_electrons": {"of_the_highest_filled_level": "In with 3 O has 19% (and gains 0.65 e), In with 4 O has 16% (and gains 0.47 e)", "closest_of_those_metals": "In–In at 2.75 Å, against 3.89 in the perfect film"}, "from_the_chosen_site_Å": 2.32, "film's_change": {"furthest_move": "O by 1.36 Å", "move_over_0.5_Å": "2 O, 2 In and 1 Zn", "bonds_broken": "5 In–O, 1 Ga–O and 3 Zn–O", "bonds_made": "1 In–O, 1 Ga–O and 1 Zn–O"}, "atoms_within_3.5_Å_xyz": "H 0.00 0.00 0.00; O 0.74 0.39 -0.50; O -1.18 -0.81 1.35; Zn 0.92 0.47 2.15; Ga -2.21 -0.93 -0.20; Zn 2.30 -0.93 -0.16; O -2.40 0.93 -0.31; O -1.30 -1.27 -1.89; O 1.57 -1.26 1.73; In -0.06 0.40 -2.65; In -1.30 2.28 0.85; In 0.04 -2.68 1.58; O -0.45 1.59 2.75; O 1.69 -2.63 -1.10; In 0.89 3.19 -0.54", "H's_wavenumbers_cm⁻¹": [3587, 924, 756], "trapped_electrons'_Kohn–Sham_level_eV": {"r²SCAN": -0.72, "HSE06": -1.42, "DD-PBE0": -2.29, "HISS": -2.04, "HSE06, relaxed": -1.5}, "formation_energy_eV": {"r²SCAN": 0.91, "HSE06": 0.72, "DD-PBE0": 0.34, "HISS": 0.5, "HSE06, relaxed": 0.68}, "of_which_the_images'_correction_in_r²SCAN_eV": 0.08, "to_add_for_a_free_energy_eV": {"for its H, against 0.05 bar of H₂": {"100 °C": 0.44}}, "relaxed_at_+1,_in_r²SCAN_at_the_lower_cutoff": {"over_the_form_given_at_+1_eV": 0.11, "film's_furthest_atom_from_its_first_place_Å": 0.92}}], "level_(+1/−1)_from_the_conduction_edge_eV": {"r²SCAN": 0.79, "HSE06": 0.57, "DD-PBE0": 0.18, "HISS": 0.22, "HSE06, relaxed": 0.53}, "that_level_with_each_form_at_−1_eV": {"searched as H⁻ on metal": {"r²SCAN": 1.04, "HSE06": 0.83, "DD-PBE0": 0.42, "HISS": 0.37, "HSE06, relaxed": 0.79}, "searched as a hydroxyl beside two trapped electrons": {"r²SCAN": 0.79, "HSE06": 0.57, "DD-PBE0": 0.18, "HISS": 0.22, "HSE06, relaxed": 0.53}}, "stable_charge_at_the_conduction_edge,_before_any_hop": {"r²SCAN": "+1", "HSE06": "+1", "DD-PBE0": "+1", "HISS": "+1", "HSE06, relaxed": "+1"}, "those_methods_agree_on_it": true, "notes": ["At charge +1, the film doesn't go back once the defect is undone, but in r²SCAN stays 0.32 eV over where it began.", "In the first form at −1, the film doesn't go back once the defect is undone, but in r²SCAN stays 0.40 eV over where it began."], "note_on_the_runs": "A run of rough relaxations has up to four, with the time of all and the steps of the longest.", "run_times": ["rough r²SCAN relaxations of a search, in our DFT code, 43 runs (168 to 169 atoms): 52 to 1,910 s each on 4 vCPUs (AMD EPYC, Intel Xeon).", "relaxations with a learned potential, and not DFT, 2 runs (169 atoms): 6 to 8 s each on one shared H100.", "rough r²SCAN relaxations of a search, in our DFT code, 13 runs (168 to 169 atoms): 52 to 424 s each on 8 vCPUs (AMD EPYC).", "r²SCAN relaxation and single point, in our DFT code, 5 runs (168 to 169 atoms): 222 to 673 s each on 8 vCPUs (AMD EPYC, Intel Xeon).", "single points in HSE06, DD-PBE0, HISS, with the search for lower states, in our DFT code, 3 runs (168 to 169 atoms): 46 to 59 s each on one H200.", "HSE06 relaxation and single point, in our DFT code, 3 runs (168 to 169 atoms): 19 to 23 s each on one H200.", "r²SCAN force constants by finite differences, in our DFT code, 3 runs (169 atoms): 245 to 1,247 s each on 8 vCPUs (AMD EPYC, Intel Xeon).", "the molecule H₂ in each method, in our DFT code (2 atoms): 114 s on 8 vCPUs (AMD EPYC).", "single points in HSE06, DD-PBE0, HISS, with the search for lower states, in our DFT code (169 atoms): 45 s on one H100.", "HSE06 relaxation and single point, in our DFT code (169 atoms): 26 s on one H100.", "r²SCAN relaxation and single point, in our DFT code (168 atoms): 12 s on one H200.", "single points in r²SCAN, HSE06, DD-PBE0, HISS, with the search for lower states, in our DFT code (168 atoms): 130 s on one H100.", "single points in HSE06, with the search for lower states, in our DFT code (168 atoms): 35 s on one H200."]}